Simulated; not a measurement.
{"formula": "MgCdTeSe", "space_group": "Cc", "property": "dielectric response", "method": {"name": "r²SCAN perturbation theory for the field, and r²SCAN+rVV10 finite displacements for the vibrations, at 0 K", "program": "dft", "known_error": "In our tests against measurements, in r²SCAN, electronic permittivities of main-group and closed-shell compounds were typically 4% too high (65 crystals), and static ones under 20 were 4% off (85, mostly measured at room temperature)."}, "notes": ["The indices and the reflectance, at normal incidence, hold well below the gap and above the vibrations, and the polarisability is by Clausius and Mossotti's relation. A single permittivity is a mean over directions, and the single index and the reflectance follow from the mean electronic permittivity. The principal indices are listed lowest first, and the birefringence is their spread.", "Tensors have x along a and y in the plane of a and b, and a Born tensor is that of the atom at its site's listed position, with a row for each direction of the field.", "The listed frequencies are harmonic, at Γ and transverse, with each degenerate set given once. Stability away from Γ wasn't calculated.", "The static permittivity is for a cell that keeps its shape, so it leaves out any part from a piezoelectric strain.", "The values leave out spin–orbit coupling.", "The remaining notes are on the crystal's structure and ground state.", "The gap in r²SCAN+rVV10 is typically 20 to 30% too narrow, by our tests.", "With spin–orbit coupling a gap in r²SCAN+rVV10 is usually too narrow, so it needn't be nearer the real one than the gap without."], "values": {"static_permittivity": 8.47, "electronic_permittivity": 5.65, "ionic_permittivity": 2.82, "refractive_index": 2.38, "principal_refractive_indices": [2.374, 2.376, 2.382], "birefringence": 0.008, "reflectance_below_the_gap": 0.166, "electronic_polarisability_Å3_per_formula_unit": 17.6, "static_permittivity_tensor": [[8.44, 0, 0.01], [0, 8.45, 0], [0.01, 0, 8.51]], "electronic_permittivity_tensor": [[5.64, 0, 0.01], [0, 5.65, 0], [0.01, 0, 5.67]], "born_charges_e": [{"site": "Mg", "mean": 1.93, "tensor": [[1.97, 0.2, 0.01], [-0.17, 1.97, 0], [0.01, -0.02, 1.86]]}, {"site": "Cd", "mean": 2.16, "tensor": [[2.14, 0.16, 0.02], [-0.17, 2.14, 0.01], [-0.02, -0.01, 2.21]]}, {"site": "Te", "mean": -1.89, "tensor": [[-1.92, -0.04, 0.01], [0.06, -1.92, -0.04], [0.02, -0.01, -1.83]]}, {"site": "Se", "mean": -2.21, "tensor": [[-2.19, -0.07, -0.04], [0.05, -2.19, 0.09], [-0.01, 0.03, -2.24]]}], "infrared_active_frequencies_cm-1": [45, 45, 60, 62, 74, 77, 135, 138, 141, 147, 149, 154, 164, 168, 174, 241, 250, 260, 260, 284, 290], "permittivity_that_each_adds": [0.01, 0.01, 0.01, 0.13, 0.05, 0.09, 0.12, 0.09, 0.17, 0.33, 0.0, 0.11, 0.11, 0.07, 0.31, 0.24, 0.1, 0.24, 0.28, 0.27, 0.08], "other_optical_frequencies_cm-1": [], "highest_polar_longitudinal_frequency_cm-1": 308}, "structure": {"cell": {"a": 8.828, "b": 8.826, "c": 7.632, "beta": 125.17}, "sites": [["Mg", "4a", 0, 0.1096, 0], ["Cd", "4a", 0.0245, 0.3659, 0.4991], ["Te", "4a", 0.3841, 0.1302, 0.2493], ["Se", "4a", 0.3933, 0.3793, 0.7497]], "relaxed_in": "r²SCAN+rVV10", "starting_structure": "a calculated one from the Open Quantum Materials Database"}, "ground_state": {"method": "r²SCAN+rVV10", "program": "dft", "energy_above_hull_meV_per_atom": 74, "magnetic_order": "none"}, "notes_on_the_results": {"notes": ["Of the 2.82 that the ions add to the mean permittivity, 0.33 comes from the vibration at 147 cm⁻¹ (kinetic energy 51% Te and 38% Cd), 0.31 from that at 174 cm⁻¹ (70% Se and 29% Cd) and 0.28 from that at 260 cm⁻¹ (90% Mg). The lowest vibration that adds 0.1 or more is at 62 cm⁻¹ (37% Cd, 36% Te, 16% Se and 11% Mg), and adds 0.13. The polar vibrations' mean frequency, weighted by what each adds and taken over inverse squares, is 144 cm⁻¹. That leaves out those under 62 cm⁻¹, which together add only 0.02.", "The lowest optical vibration's kinetic energy is 54% Cd, 32% Te and 10% Se, and the highest one's 90% Mg."]}, "run_times": {"this_property": ["r²SCAN+rVV10 finite-difference Γ-point phonons with their ground state (8 atoms, 75 k-points): 1.8 min on 16 vCPUs (AMD EPYC).", "r²SCAN DFPT permittivity and Born charges with their ground state (8 atoms, 75 k-points, 320-point k-mesh for the density and further k-points of its own for the field's response): 1.7 min on 16 vCPUs (AMD EPYC).", "Together these used 57 vCPU-minutes."]}}